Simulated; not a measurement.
{"formula": "K3DyOs2O9", "space_group": "P-3m1", "property": "plasma frequency and Fermi velocity", "method": {"name": "r²SCAN", "program": "Our DFT code and BoltzTraP2 26.3.1", "known_error": "In our tests on 28 metals, its plasma frequencies missed the measured ones by 13% in the median and were mostly too high, most of all in the magnets Fe and FeSn, at 1.7 and 2.6 times the measured."}, "notes": ["BoltzTraP2 interpolated the bands from 449 irreducible k-points. The sums over the Fermi surface are at 300 K, without spin–orbit coupling. The plasma frequency is Drude's, unscreened. All electrons are taken to have one mean free path λ, which isn't calculated. Correlations that make electrons heavier are left out.", "These are the figures of the magnetic order that is given, and can change much with that order.", "The remaining notes are on the crystal's structure and ground state.", "Dy is calculated as trivalent, with its 4f electrons held in the core, so their moment and levels are left out. Its PAW file is pslibrary's, regenerated with an added f projector that was set by agreement with VASP.", "Without a U, r²SCAN can turn an insulating oxide or halide with moments into a metal.", "The ground state's values with spin–orbit coupling are our DFT code's without it, plus the changes that VASP finds in r²SCAN, since our DFT code can't add it with our PAW files that hold 4f electrons in the core.", "r²SCAN can give a metal moments that are too large, or that the real one lacks, and can choose the wrong order."], "caution": "The crystal's structure or ground state is in some doubt; see the notes after the results.", "structure": {"cell": {"a": 5.669, "c": 7.033}, "sites": [["K", "1a", 0, 0, 0], ["K", "2d", "1/3", "2/3", 0.3355], ["Dy", "1b", 0, 0, 0.5], ["Os", "2d", "1/3", "2/3", 0.8467], ["O", "3e", 0.5, 0, 0], ["O", "6i", 0.1789, 0.8211, 0.6918]], "relaxed_in": "r²SCAN", "starting_structure": "a calculated one from the Alexandria database"}, "values": {"plasma_frequency_eV": 2.75, "rms_fermi_velocity_1e5_m_per_s": 3.71, "resistivity_times_mean_free_path_1e-16_ohm_m2": 24.7, "lowest_plasma_frequency_eV": 1.06, "highest_plasma_frequency_eV": 3.29, "resistivity_times_mean_free_path_along_best_axis_1e-16_ohm_m2": 17.4, "resistivity_times_mean_free_path_along_worst_axis_1e-16_ohm_m2": 162}, "ground_state": {"method": "r²SCAN", "program": "our DFT code", "energy_above_hull_meV_per_atom": 0, "magnetic_order_without_4f_moments": "antiferromagnetic", "kind_of_order_is_decided_in_this_method": false}, "notes_on_the_results": {"notes": ["The plasma frequency is 3.29 eV in the ab plane and 1.06 along c, with a root mean square of 2.75. On their own k-mesh, these sums have 0.27 states per eV and atom at the Fermi level.", "The resistivity times λ is 17.4 × 10⁻¹⁶ Ω m² in the ab plane and 162 along c, with a harmonic mean of 24.7.", "The remaining notes are on the crystal's structure and ground state.", "The magnetic order is undecided, since the lowest states are too close to rank with confidence."]}, "run_times": {"this_property": ["Our DFT code, r²SCAN single point with band energies, 7 runs (30 atoms, 243 k-points, spin-polarised): from 16 s (bands at 31 k-points) to 68 s (bands at 320 k-points) on 16 vCPUs (AMD EPYC), summing to 5.5 min.", "BoltzTraP2, band interpolation and Boltzmann transport, 4 runs (30 atoms, 14 bands): from 3 s (31 irreducible k-points) to 6 s (449 irreducible k-points) on 4 vCPUs (AMD EPYC), summing to 17 s.", "Together these used 89 vCPU-minutes."]}}